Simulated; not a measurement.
{"formula": "K3La2CeO6", "space_group": "C2/m", "property": "band gap", "method": {"name": "HSE06, without phonons or spin–orbit coupling", "program": "dft", "known_error": "We have no test on such magnets, and in our tests on 44 magnetic insulators of 3d metals HSE06 missed the measured gap by 0.7 eV on average."}, "notes": ["Coordinates of k are in the reciprocal axes of the conventional cell.", "The remaining notes are on the crystal's structure and ground state.", "r²SCAN+U can choose the wrong magnetic order, or give one to a crystal that really has none."], "caution": "The crystal's structure or ground state is in some doubt; see the notes after the results.", "values": {"band_gap_eV": 2.73, "gap_type": "direct", "valence_top_at": "zone-boundary point k = (0, 1, 0)", "conduction_bottom_at": "zone-boundary point k = (0, 1, 0)", "least_direct_gap_eV": 2.73, "sizes_of_the_largest_moments_within_atomic_spheres_μB": {"Ce": 0.93}}, "structure": {"cell": {"a": 6.404, "b": 11.092, "c": 6.572, "beta": 108.95}, "sites": [["K", "2a", 0, 0, 0], ["K", "4g", 0, 0.3346, 0], ["La", "4h", 0, 0.1667, 0.5], ["Ce", "2d", 0, 0.5, 0.5], ["O", "4i", 0.2344, 0, 0.6927], ["O", "8j", 0.2292, 0.3351, 0.693]], "relaxed_in": "r²SCAN+U (U = 1 eV on Ce)", "starting_structure": "a calculated one from the Alexandria database"}, "ground_state": {"method": "r²SCAN+U", "program": "dft", "energy_above_hull_meV_per_atom": 0, "band_gap_eV": 1.29, "magnetic_order": "ferromagnetic", "kind_of_order_is_decided_in_this_method": false}, "notes_on_the_results": {"notes": ["Both edges belong to the majority spin.", "The valence bands are as high at Γ, to within 0.01 eV.", "The remaining notes are on the crystal's structure and ground state.", "The magnetic order is undecided, since the lowest states are too close to rank with confidence."]}, "run_times": {"this_property": ["HSE06 single point with band energies (12 atoms, 36 k-points, bands at 3 k-points, spin-polarised): 3.0 min on 16 vCPUs (Intel Xeon)."]}}